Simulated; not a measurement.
{"formula": "Ni2MnGe", "space_group": "Cmcm", "property": "magnetic ground state among collinear orders", "method": {"name": "r²SCAN", "program": "dft", "known_error": "On metals of V to Ni other than oxides and halides in our tests, it told rightly whether a magnet has a net moment or is an antiferromagnet in 82 of 96, made strong magnets' net moments 14% too large on average, and gave moments to 13 of 22 that have no magnetic order. Its competing phases and elements may have used any of our builds. Put on one zero, their energies agreed within 0.13 meV per atom in nine of ten, but about one magnetic run in fifty ended in another state."}, "notes": ["The moments are spins alone, and a site's is that within a sphere whose radius is about 0.4 of its atom's shortest bond.", "The polarisation is averaged over about 0.1 eV.", "Moments that are too large can reverse the polarisation's sign, as they do in iron.", "In our tests r²SCAN made most magnetic metals' net moments too large, a few by over half. A weak moment can be several times too large, and even a large one may not be real."], "caution": "Some of these results are doubtful; see the notes after them.", "structure": {"cell": {"a": 3.092, "b": 9.739, "c": 6.711}, "sites": [["Ni", "8f", 0, 0.1279, 0.046], ["Mn", "4c", 0, 0.4683, 0.25], ["Ge", "4c", 0, 0.7454, 0.25]], "relaxed_in": "r²SCAN", "starting_structure": "a calculated one from the Alexandria database"}, "values": {"magnetic_order": "ferromagnetic", "kind_of_order_is_decided_in_this_method": true, "net_moment_μB_per_formula_unit": 4.32, "magnetisation_T": 1.0, "site_moments_μB": {"Ni": 0.3, "Mn": 3.8, "Ge": -0.04}, "spin_polarisation_at_fermi_level_percent": 30, "list_of_orders": [{"order": "parallel spins", "energy_meV_per_magnetic_atom": 0}, {"order": "spins opposed in none of the Mn–Mn pairs at 3.09 Å, none at 3.41 Å and half at 5.11 Å", "energy_meV_per_magnetic_atom": 19.9}, {"order": "spins opposed in none of the Mn–Mn pairs at 3.09 Å, none at 3.41 Å and all at 5.11 Å", "energy_meV_per_magnetic_atom": 41}, {"order": "spins opposed in none of the Mn–Mn pairs at 3.09 Å, half at 3.41 Å and none at 5.11 Å", "energy_meV_per_magnetic_atom": 61}, {"order": "spins opposed in all of the Mn–Mn pairs at 3.09 Å, all at 3.41 Å and half at 5.11 Å", "energy_meV_per_magnetic_atom": 141}]}, "ground_state": {"method": "r²SCAN", "program": "dft", "energy_above_hull_meV_per_atom": 45}, "notes_on_the_results": {"notes": ["By their coarse meshes of k-points, the list's energies can be several meV off.", "Another structure of this formula, one from the Materials Project in space group Fm-3m, lies 20 meV per atom below the crystal.", "This is the lowest state found from 13 collinear starts. The list's distances and energies, per Mn, are from rougher runs with fewer k-points, on the structure relaxed from parallel spins. With the two compared states relaxed and with the full k-points, the best other state of short period (spins opposed in none of the pairs at 3.09 Å, none at 3.41 Å and all at 5.11 Å) lies 36 meV per Mn higher. An order that turns over less often, as with two layers up and two down, or unevenly, as with one spin in four, lies closer to parallel spins, at +20 meV per Mn with the full k-points, but isn't counted as the best other state. The list leaves out further states, from +100 up."]}}